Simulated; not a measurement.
{"fragment": "Si2H6", "formula": "Si2H6", "covered_by": "Mo*, 24 in the cell, or 17.7 a nm²", "face": "Mo₃Si(110)", "about": "Part of a network of reactions for the thermal atomic layer deposition of Mo3Si on itself. The slab was cut from the crystal at rev-vdW-DF2's lattice (a = 4.891 Å), and is 6.7 Å thick, with its lowest 44% of atoms held and Si outermost. In rev-vdW-DF2 it had the lowest surface energy of 15 endings of 5 low-index faces that aren't polar, each in its smallest cell, at chemical potentials midway between those of the film's equilibria with its two neighbouring solids. In rev-vdW-DF2's tests of this slab with Cl, CO and an adatom, a finer k-mesh than the energies' moved an energy of adsorption by up to 0.008 eV (0.5%), a wider cell (where the site was the same) by 0.005 eV (0.3%), and more held layers by 0.05 eV (3.1%), where the percentages are of those energies' mean size.", "method": "Plane-wave PAW DFT in our DFT code. rev-vdW-DF2 made the structures and vibrations, from starts that learned potentials proposed, and r²SCAN+rVV10, optB88-vdW and RPBE are single points on those structures. optB88-vdW is close kin to rev-vdW-DF2, so their agreement shows little. RPBE has no dispersion, so it binds large fragments too weakly, to the slab and to each other. A star marks what is adsorbed. Energies are electronic, with no zero-point energy unless they say so. PET-MAD ran with D3 dispersion. The slab is Mo48Si24, with its lowest 32 atoms held, in a cell of 1.35 nm² by 27.5 Å, with a dipole correction. Its k-mesh is 2×2 shifted for structures and 3×3 shifted for energies, which are extrapolated from a Gaussian smearing of 0.2 eV. Each energy had a search for lower electronic states. rev-vdW-DF2's also tested for a magnet, and the other methods have spin only where it found one. In a bond or a structure the slab's atoms are marked (s) and the layer's (l), and z is from the slab's highest atom under the layer alone. Atoms count as bonded within 1.22 times the sum of their covalent radii plus 0.1 Å, and hollows of different stacking aren't told apart. The layer serves as the surface. Its atoms stay near their places in the lowest arrangement found in which all touch the slab, and none of the slab's moves by over about 1.8 Å. Each energy is taken against that layer alone. Whatever the equation names is added to the whole layer. Whether such a layer would form, or last at a process's temperature, isn't tested here.", "the_layer_alone_in_rev-vdW-DF2": {"copies_by_their_bonds": {"Mo to 3 Mo and 3 Si": 8, "Mo to 2 Mo and 2 Si": 8, "Mo to 1 Si": 8}, "contacts_of_bonding_length_between_copies": {"Mo–Mo": 80}}, "known_errors": ["Against 9 binding energies of H, O and small molecules on Ru, Rh and Ir, derived from measurements, the mean absolute error was 0.33 eV (29% of the mean size) in rev-vdW-DF2, 0.49 (43%) in r²SCAN+rVV10, 0.33 (29%) in optB88-vdW and 0.29 (25%) in RPBE. In rev-vdW-DF2, all of them were too strong. RPBE's error is mostly that of NH₃ and two alkanes, which it binds too weakly or not at all. In rev-vdW-DF2, 7 differences between them of over 0.2 eV (0.61 on average) were 25% off, and 100% had the right sign. So rev-vdW-DF2 missed our pass mark (0.2 eV and 25%, with differences under 50% off and 85% right in sign). Trends between faces are barely tested. No measured case had a halogen, a precursor or a large ligand, or was on Mo or a compound.", "That check is of clean faces. Among spectators only two values were checked, water's binding among O on Ru and CO's barrier to burning among O on Rh (with 0.44 of a layer, against the measured 0.5), and the mean absolute error was 0.18 eV (20% of the mean size) in rev-vdW-DF2, 0.33 (37%) in r²SCAN+rVV10, 0.18 (21%) in optB88-vdW and 0.27 (30%) in RPBE. These are too few for a pass.", "A lower arrangement may exist. A fragment that is no step's reactant has seldom had such a start.", "Of 161 random states and tops on covered faces, a search twice as long from another seed found one lower by over 0.1 eV for 29 (18%), by 1.12 eV at most, and only a higher one for 25. It found one for 1 of the 2 that had none.", "In 14 random cases with no spin in the narrower cells, VASP's r²SCAN+rVV10 gave the saddles' heights over their two ends within 0.008 eV of this program's on average (1.0% of their mean size), and 0.04 eV at worst."], "search": "The learned potential PET-MAD relaxed 40 starts. The starts brought the free molecule down onto the layer, so a lower form may lie behind a barrier. Another learned potential relaxed the lowest again, with more starts. DFT relaxed 3 of the proposed structures.", "outcome": "No minimum was found in which it and the layer both stay whole. In rev-vdW-DF2 the lowest of the starts that broke gave SiH* + 5 H* + Si*.", "run_times": ["a search for a fragment's layers with the learned potential PET-MAD (100 atoms): 3,486 s on 16 vCPUs (AMD EPYC).", "anneals by molecular dynamics, and relaxations with a learned potential, and not DFT (96 atoms): 92 s on one shared H100.", "relaxations with a learned potential, and not DFT, 2 runs (96 to 104 atoms): 1 to 10 s each on one shared H100.", "rev-vdW-DF2 relaxation of a slab in our DFT code, 7 runs (96 to 104 atoms): 214 to 1,543 s each on 16 vCPUs (AMD EPYC, Intel Xeon).", "rev-vdW-DF2 single point on a slab in our DFT code, with a search for lower electronic states, 3 runs (96 atoms): 47 to 643 s each on 16 vCPUs (AMD EPYC, Intel Xeon).", "a search for a fragment's poses with the learned potential PET-MAD (104 atoms): 498 s on 16 vCPUs (Intel Xeon).", "r²SCAN+rVV10 single point on a slab in our DFT code, with a search for lower electronic states (96 atoms): 383 s on 16 vCPUs (Intel Xeon).", "optB88-vdW single point on a slab in our DFT code, with a search for lower electronic states (96 atoms): 114 s on 16 vCPUs (Intel Xeon).", "RPBE single point on a slab in our DFT code, with a search for lower electronic states (96 atoms): 61 s on 16 vCPUs (AMD EPYC)."]}